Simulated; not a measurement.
{"formula": "Nd3RuO7", "space_group": "Amm2", "property": "Bader charges", "method": {"name": "r²SCAN, with Bader's analysis of the density", "program": "our DFT code", "known_error": "In our tests on ten compounds of lanthanides with 4f in the core, our DFT code's charge on the lanthanide was 0.03 to 0.08 e higher than VASP's, and no other element's differed by more."}, "notes": ["Sites are numbered by element in the order of the structure's list, and are given only where an element's atoms differ by 0.05 e or more.", "A Bader charge is not an oxidation state: in a salt it's usually smaller, and in an alloy it also counts how the atoms share the space.", "Our own script averages the atoms' charges, and gives any maximum of the density on a bond between two like atoms of a non-metal or metalloid to those atoms.", "The remaining notes are on the crystal's structure and ground state.", "Nd is calculated as trivalent, with its 4f electrons held in the core, so their moment and levels are left out. Its PAW file is pslibrary's, regenerated with an added f projector that was set by agreement with VASP.", "r²SCAN can choose the wrong magnetic order, or give one to a crystal that really has none."], "caution": "The crystal's structure or ground state is in some doubt; see the notes after the results.", "values": {"mean_charges_e": {"Nd": 2.22, "Ru": 2.12, "O": -1.25}, "charges_of_unlike_sites_e": {"O1": -1.11, "O2": -1.11, "O3": -1.43, "O4": -1.42, "O5": -1.23, "O6": -1.17}, "mean_basin_volumes_Å3": {"Nd": 16.3, "Ru": 9.9, "O": 13.6}}, "structure": {"cell": {"a": 7.514, "b": 10.922, "c": 7.504}, "sites": [["Nd", "4c", 0.2475, 0, 0], ["Nd", "4d", 0, 0.2184, 0.3386], ["Nd", "4e", 0.5, 0.2252, 0.7234], ["Ru", "4c", 0.2515, 0, 0.5347], ["O", "2a", 0, 0, 0.4583], ["O", "2b", 0.5, 0, 0.6216], ["O", "4d", 0, 0.1331, 0.0582], ["O", "4e", 0.5, 0.1308, 0.0027], ["O", "8f", 0.2111, 0.1248, 0.7229], ["O", "8f", 0.2934, 0.127, 0.3628]], "relaxed_in": "r²SCAN", "starting_structure": "a calculated one from the Materials Project"}, "ground_state": {"method": "r²SCAN", "program": "our DFT code", "energy_above_hull_meV_per_atom": 0, "magnetic_order_without_4f_moments": "antiferromagnetic"}, "notes_on_the_results": {"notes": ["The remaining notes are on the crystal's structure and ground state.", "The crystal's relaxation began in space group Cmcm with 22 atoms in the primitive cell, and didn't keep that symmetry.", "The pattern of the opposed spins is in doubt, since the order that was lowest in rougher runs seems to lack a change of structure by which the ground state gained.", "Without a U, the gap in r²SCAN of a compound with moments on an open d shell can be several times too narrow.", "The ground state leaves out spin–orbit coupling, which is strong on Ru, and can change or remove the moments, and with them the order and any gap."]}, "run_times": {"this_property": ["Our DFT code, r²SCAN single point with Bader charges (44 atoms, 96 k-points, spin-polarised): 3.4 min on 16 vCPUs (AMD EPYC)."]}}